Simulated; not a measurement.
{"formula": "MnAl2I6Br2", "space_group": "C2/m", "property": "magnetic ground state among collinear orders", "method": {"name": "r²SCAN+U+rVV10 (U = 1.7 eV on Mn)", "program": "dft", "known_error": "On oxides and halides with a U in our tests, it told rightly whether a magnet has a net moment or is an antiferromagnet in 158 of 184, missed measured ordered moments by 0.3 μB on average, and gave an order to 10 of 11 that really have none. Its competing phases and elements may have used any of our builds. Put on one zero, their energies agreed within 0.13 meV per atom in nine of ten, but about one magnetic run in fifty ended in another state."}, "notes": ["The moments are spins alone, and a site's is that within a sphere whose radius is about 0.4 of its atom's shortest bond.", "The values with spin–orbit coupling rest on a further run, with no atom moved and the spins started along c. All the others leave it out.", "In our tests on five chlorides and bromides, the gap in r²SCAN with a U was up to 1.5 eV too narrow."], "caution": "Some of these results are doubtful; see the notes after them.", "structure": {"cell": {"a": 12.924, "b": 9.865, "c": 6.843, "beta": 99.04}, "sites": [["Mn", "2a", 0, 0, 0], ["Al", "4i", 0.1983, 0, 0.6706], ["I", "4i", 0.1944, 0, 0.2956], ["I", "8j", 0.0975, 0.2031, 0.7827], ["Br", "4i", 0.3708, 0, 0.8047]], "relaxed_in": "r²SCAN+U+rVV10 (U = 1.7 eV on Mn)", "starting_structure": "a calculated one from the Open Quantum Materials Database"}, "values": {"magnetic_order": "antiferromagnetic", "kind_of_order_is_decided_in_this_method": true, "net_moment_μB_per_formula_unit": 0.0, "site_moments_μB": {"Mn": [4.62, -4.62]}, "with_spin_orbit": {"sizes_of_spin_moments_μB": {"Mn": 4.62}}, "without_it_on_the_same_k_points": {"sizes_of_spin_moments_μB": {"Mn": 4.62}}, "list_of_orders": [{"order": "the ground state's order (spins opposed in all of the Mn–Mn pairs at 6.84 Å and all at 8.13 Å)", "energy_meV_per_magnetic_atom": -1.0}, {"order": "spins opposed in none of the Mn–Mn pairs at 6.84 Å and all at 8.13 Å", "energy_meV_per_magnetic_atom": -0.7}, {"order": "spins opposed in all of the Mn–Mn pairs at 6.84 Å and half at 8.13 Å", "energy_meV_per_magnetic_atom": -0.6}, {"order": "spins opposed in none of the Mn–Mn pairs at 6.84 Å and half at 8.13 Å", "energy_meV_per_magnetic_atom": -0.4}, {"order": "parallel spins", "energy_meV_per_magnetic_atom": 0}]}, "ground_state": {"method": "r²SCAN+U+rVV10", "program": "dft", "energy_above_hull_meV_per_atom": 16}, "notes_on_the_results": {"notes": ["By their coarse meshes of k-points, the list's energies can be several meV off.", "Spins are opposed in all of the Mn–Mn pairs at 6.84 Å and in all at 8.13 Å. With its spins parallel, the net moment is 5.00 μB per formula unit, which counts the spin outside the spheres too.", "This is the lowest state found from ten collinear starts. The list's distances and energies, per Mn, are from rougher runs with fewer k-points, on the structure relaxed from parallel spins. With the full k-points, and relaxed only where that promised a gain, this state lies 1.0 meV per Mn below parallel spins. Relaxing this order promised next to no gain, so its structure is the one to which the parallel start relaxed. The list leaves out further states, from −0.4 up."]}}